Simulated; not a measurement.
{"formula": "CaBrCl", "space_group": "P3m1", "property": "relaxed structure and formation energy", "method": {"name": "r²SCAN+rVV10", "program": "dft", "known_error": "On layered crystals in our tests, it missed measured formation enthalpies by 0.08 eV per atom and volumes by 1.9% on average. Its competing phases and elements may have used any of our builds. Put on one zero, their energies agreed within 0.13 meV per atom in nine of ten, but about one magnetic run in fifty ended in another state."}, "notes": ["A learned potential took the relaxation's first steps, and DFT finished it. No distortion of lower symmetry was looked for, except any that an order of spins or orbitals brings, so the crystal may be unstable against one.", "The hull is built from a list of measured and predicted phases of these elements, in the same method. Most of those were relaxed by a learned potential and then loosely by DFT, which in a few left the potential's cell as it was.", "The formation energy is relative to fcc Ca, solid Br₂ and Cl₂ molecules.", "The gap of a halide in r²SCAN+rVV10 is typically 25 to 35% too narrow, by our tests."], "structure": {"cell": {"a": 4.149, "c": 5.992}, "sites": [["Ca", "1a", 0, 0, 0], ["Br", "1b", "1/3", "2/3", 0.2697], ["Cl", "1c", "2/3", "1/3", 0.7762]], "relaxed_in": "r²SCAN+rVV10", "before_relaxation": {"source": "a calculated one from the Alexandria database", "space_group": "P3m1", "cell": {"a": 4.207, "c": 6.681}, "sites": [["Ca", "1a", 0, 0, 0], ["Br", "1b", "1/3", "2/3", 0.2423], ["Cl", "1c", "2/3", "1/3", 0.7985]]}}, "values": {"formation_energy_eV_per_atom": -2.534, "energy_above_hull_meV_per_atom": 19, "cohesive_energy_eV_per_atom": 4.2, "band_gap_eV": 5.31, "gap_is_direct": false, "least_direct_gap_eV": 5.67, "density_g_per_cm3": 2.89, "volume_Å3_per_atom": 29.77, "magnetic_order": "none", "dimensions_of_bonding": 2, "is_polar": true, "nearest_neighbours_Å": {"Ca–Cl": 2.75, "Ca–Br": 2.89}, "neighbours": {"Ca": "3 Cl at 2.75 Å and 3 Br at 2.89 Å [CaCl₃Br₃ octahedron, angles 85 to 98°]", "Br": "3 Ca at 2.89 Å", "Cl": "3 Ca at 2.75 Å"}, "lowest_mixture_of_other_formulas": [{"formula": "CaBr2", "space_group": "R-3m", "share_of_atoms": 0.5, "formation_energy_eV_per_atom": -2.298, "structure_is_from": "Alexandria"}, {"formula": "CaCl2", "space_group": "Pbca", "share_of_atoms": 0.5, "formation_energy_eV_per_atom": -2.808, "structure_is_by_analogy": true}], "energy_above_that_mixture_meV_per_atom": 19}, "notes_on_the_results": {"notes": ["Through its 3 Br and 3 Cl, Ca shares edges with 6 Ca.", "The strongest bonds, judged by their lengths, form layers, and the shortest contact between those is Br–Cl at 3.87 Å.", "The CaBr₂ in the mixture lies 7 meV per atom below a measured form, which is in space group Pnnm (COD 4031227).", "The CaCl₂ in the mixture lies 10 meV per atom below a measured form, which is in space group Pnnm (COD 1011280).", "Another structure of this formula, one built by analogy with a form of BaBrCl, in space group Pnma, lies 1 meV per atom below the crystal, which counts as a tie, and its volume is about 19% smaller.", "No moments survive from a start with parallel spins.", "The band gap is indirect, from Γ to M. The least direct gap lies at Γ."]}, "run_times": {"relaxation_and_ground_state": ["The learned potential PET-MAD, first guess at the structure, which DFT may not use (3 atoms): 10 s on 4 vCPUs (AMD EPYC).", "r²SCAN+rVV10 single point (3 atoms, 144 k-points, spin-polarised): 16 s on 4 vCPUs (Intel Xeon).", "r²SCAN+rVV10 relaxation, 3 runs (3 atoms): from 6 s (144 k-points, 2 steps) to 12 s (486 k-points, 2 steps) on 4 vCPUs (Intel Xeon), summing to 25 s.", "r²SCAN+rVV10 single point with band energies, 2 runs (3 atoms, 144 k-points): 7 s (bands at 11 k-points) and 9 s (bands at 104 k-points) on 4 vCPUs (Intel Xeon).", "Together these used 4.5 vCPU-minutes."]}}